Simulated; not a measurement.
{"material": "amorphous Nd₂Zn₂O₅ on Si", "family": "amorphous insulators on silicon, germanium and other cubic channels", "design": {"channel": "Si", "host": "Nd", "guest": "Zn", "share": 0.5, "nitrogen": 0}, "what": "one cell of amorphous Nd₂Zn₂O₅", "formula": "Nd24Zn24O60", "method": "Quenched from the melt with the learned potential PET-MAD, which also gave the vibrations, and relaxed with its cell in r²SCAN (our DFT code). The gap with vibrations is from one snapshot, so its difference from the gap at rest is noisy. A gap is at Γ. It passes over one filled level for every 20 anions, and up to as many empty ones that are spread over fewer than ten atoms. The optical permittivity is from r²SCAN in VASP.", "check_against_measurements": {"summary": "This method failed its check, against internal photoemission from one group on 12 channels and photoemission from seven groups on silicon. Between channels, a change in the insulator's conduction edge over the channel's valence edge was 0.68 eV off (root mean square), where 0.5 was allowed and predicting no change gives 0.70. A change of insulator was 0.69 eV off for electrons, against 0.64, and 0.87 for holes, against 0.92. Without silica, both were about twice as far off as predicting no change. Against internal photoemission, the conduction edges of insulators other than silica lay 0.5 eV too low on silicon, on average, and 0.5 eV too high on germanium. Barriers for holes were 0.7 eV too high on average, and Al₂O₃'s and HfO₂'s on silicon 0.9 to 2.3 eV too high. Nine of the alloy channels weren't compared, SiGe among them. The channel's gap, which the barrier for electrons subtracts, is unchecked, as are the density, the permittivity and the bonds.", "properties": {}}, "known_limit": "Where our DFT code holds a lanthanide's 4f shell in the core, it uses pslibrary's PAW files with an added f projector. That projector was set by agreement with VASP, so a repeat in VASP isn't wholly independent.", "caveats": ["The learned potential treated Nd as La. DFT has Nd with its 4f shell in the core, so the edges leave out any 4f levels.", "By our own rule, a cell is partly crystallised if its cations' strongest Bragg peak is over half a perfect crystal's. Glassy ones have 0.15 to 0.4 of it, and some lie between.", "The hybrid's gaps of these glasses can miss those of real films by about 2 eV either way. Silica's is 9.9 eV against a measured 8.9 (Afanas'ev and Stesmans, 2000)."], "quench_ps": 15.0, "partly_crystallised": false, "density_g_cm3": 6.295, "optical_permittivity_zz": 4.08, "gap_ev": {"r2scan": 2.912, "hse06": 3.979, "dielectric_dependent_pbe0": 4.665, "dielectric_dependent_pbe0_with_vibrations": 4.494}, "cations": {"Nd": {"anions_around": 6.542, "median_bond_angstrom": 2.418}, "Zn": {"anions_around": 3.875, "median_bond_angstrom": 1.966}}, "largest_force_left_ev_angstrom": 0.031, "structure_from_learned_potential": {"lattice_angstrom": [[11.785, 0.0, 0.0], [0.0, 11.785, 0.0], [0.0, 0.0, 11.785]], "sites_fractional": [["O", 0.6175, 0.1813, 0.2864], ["Nd", 0.1301, 0.9867, 0.9249], ["O", 0.5414, 0.9926, 0.7228], ["O", 0.987, 0.8734, 0.0296], ["Nd", 0.5825, 0.8941, 0.5293], ["Nd", 0.5682, 0.5281, 0.4336], ["O", 0.1965, 0.8546, 0.291], ["Zn", 0.7062, 0.1225, 0.1472], ["Nd", 0.764, 0.6744, 0.6634], ["O", 0.5082, 0.6322, 0.0834], ["O", 0.9813, 0.3603, 0.9122], ["Zn", 0.4308, 0.6991, 0.6865], ["Nd", 0.8422, 0.026, 0.444], ["Zn", 0.0981, 0.741, 0.7009], ["O", 0.5349, 0.8367, 0.9492], ["O", 0.9589, 0.6583, 0.6531], ["Nd", 0.1932, 0.461, 0.6043], ["Nd", 0.3766, 0.5299, 0.1763], ["O", 0.0454, 0.0608, 0.4287], ["O", 0.9234, 0.1151, 0.9567], ["O", 0.7289, 0.2289, 0.7837], ["O", 0.6502, 0.0855, 0.5174], ["O", 0.6465, 0.1078, 0.996], ["O", 0.2681, 0.3866, 0.9258], ["O", 0.7402, 0.7366, 0.1584], ["Nd", 0.4704, 0.0316, 0.9561], ["Zn", 0.5546, 0.0302, 0.3022], ["Zn", 0.3781, 0.9488, 0.693], ["O", 0.3935, 0.8251, 0.5876], ["O", 0.2785, 0.1581, 0.3412], ["O", 0.9548, 0.5391, 0.3545], ["O", 0.9861, 0.5854, 0.0552], ["O", 0.424, 0.5707, 0.5787], ["Nd", 0.9456, 0.2357, 0.752], ["Zn", 0.6783, 0.2315, 0.4354], ["Zn", 0.5662, 0.3326, 0.237], ["Zn", 0.9427, 0.0222, 0.0999], ["O", 0.7505, 0.5916, 0.4888], ["O", 0.8293, 0.4704, 0.7036], ["O", 0.2936, 0.1289, 0.0115], ["Zn", 0.3586, 0.7959, 0.9263], ["O", 0.4483, 0.4031, 0.3368], ["Nd", 0.2851, 0.2326, 0.8076], ["Zn", 0.9083, 0.2653, 0.0291], ["O", 0.3552, 0.3403, 0.66], ["O", 0.7611, 0.2763, 0.1029], ["O", 0.1173, 0.1298, 0.7806], ["O", 0.2147, 0.6121, 0.2641], ["Zn", 0.8819, 0.9275, 0.7023], ["Nd", 0.8148, 0.5548, 0.157], ["O", 0.8231, 0.0285, 0.2099], ["Zn", 0.4571, 0.4582, 0.6916], ["Nd", 0.1257, 0.7311, 0.1268], ["Nd", 0.0774, 0.2226, 0.3133], ["O", 0.7783, 0.9326, 0.8343], ["O", 0.0336, 0.883, 0.7721], ["Nd", 0.625, 0.3205, 0.9576], ["Zn", 0.1181, 0.5158, 0.3509], ["O", 0.1475, 0.5924, 0.7728], ["Nd", 0.1179, 0.0123, 0.6114], ["O", 0.3937, 0.6575, 0.8414], ["O", 0.432, 0.9626, 0.3934], ["Zn", 0.623, 0.8774, 0.8117], ["Zn", 0.3479, 0.0811, 0.4627], ["O", 0.2613, 0.8595, 0.0465], ["O", 0.2404, 0.3434, 0.183], ["O", 0.2342, 0.5937, 0.0385], ["Zn", 0.8768, 0.824, 0.9252], ["Nd", 0.8697, 0.4288, 0.5013], ["O", 0.6997, 0.4286, 0.2906], ["O", 0.8073, 0.692, 0.8662], ["Nd", 0.9511, 0.5511, 0.8438], ["O", 0.6614, 0.9007, 0.341], ["O", 0.1712, 0.3729, 0.4146], ["O", 0.8049, 0.8563, 0.5697], ["Nd", 0.9767, 0.7157, 0.466], ["Nd", 0.5515, 0.792, 0.1843], ["Zn", 0.3371, 0.2782, 0.0636], ["Nd", 0.2922, 0.7413, 0.4293], ["Nd", 0.6018, 0.6321, 0.9165], ["Nd", 0.2918, 0.0074, 0.1996], ["O", 0.0886, 0.0575, 0.1776], ["O", 0.4843, 0.9859, 0.1544], ["O", 0.9309, 0.8565, 0.335], ["Zn", 0.2689, 0.5563, 0.8816], ["Nd", 0.1121, 0.4276, 0.0576], ["O", 0.3284, 0.0919, 0.6189], ["O", 0.4827, 0.3461, 0.0954], ["Zn", 0.6996, 0.3809, 0.7087], ["O", 0.4652, 0.6694, 0.3258], ["O", 0.3062, 0.9366, 0.8346], ["O", 0.5792, 0.457, 0.793], ["O", 0.9233, 0.0715, 0.6309], ["Nd", 0.5483, 0.1812, 0.6675], ["Zn", 0.818, 0.3108, 0.2532], ["O", 0.1555, 0.6102, 0.4912], ["O", 0.723, 0.497, 0.9981], ["O", 0.9724, 0.3281, 0.1761], ["Zn", 0.0639, 0.9479, 0.3092], ["O", 0.5916, 0.7501, 0.709], ["O", 0.6478, 0.3474, 0.5507], ["Zn", 0.7973, 0.8645, 0.2387], ["Zn", 0.7694, 0.0868, 0.8924], ["Zn", 0.3117, 0.3206, 0.3394], ["O", 0.1279, 0.827, 0.5539], ["O", 0.4763, 0.204, 0.8476], ["O", 0.8502, 0.2427, 0.4006], ["O", 0.0259, 0.3586, 0.6224]]}, "structure_after_r2scan": {"lattice_angstrom": [[11.652, 0.072, -0.249], [0.072, 11.696, -0.05], [-0.249, -0.05, 11.602]], "sites_fractional": [["O", 0.617, 0.1831, 0.2812], ["Nd", 0.1333, 0.9882, 0.9287], ["O", 0.5483, 0.9904, 0.7133], ["O", 0.9914, 0.8718, 0.0327], ["Nd", 0.5842, 0.8962, 0.5252], ["Nd", 0.5629, 0.5326, 0.4353], ["O", 0.2021, 0.8516, 0.2876], ["Zn", 0.7078, 0.1201, 0.149], ["Nd", 0.7649, 0.6836, 0.6631], ["O", 0.502, 0.6322, 0.0779], ["O", 0.9784, 0.3647, 0.9111], ["Zn", 0.4298, 0.701, 0.6821], ["Nd", 0.8442, 0.0258, 0.4452], ["Zn", 0.1066, 0.741, 0.7011], ["O", 0.5364, 0.8346, 0.9501], ["O", 0.959, 0.6677, 0.66], ["Nd", 0.1758, 0.4562, 0.6044], ["Nd", 0.3774, 0.5315, 0.1764], ["O", 0.0485, 0.0631, 0.4324], ["O", 0.9311, 0.1168, 0.9565], ["O", 0.7322, 0.2306, 0.7849], ["O", 0.6539, 0.086, 0.5141], ["O", 0.6469, 0.1025, 0.9938], ["O", 0.2587, 0.3787, 0.9236], ["O", 0.7436, 0.7385, 0.1482], ["Nd", 0.4676, 0.0278, 0.9586], ["Zn", 0.5579, 0.032, 0.3009], ["Zn", 0.3816, 0.9483, 0.6894], ["O", 0.3975, 0.8264, 0.5779], ["O", 0.2779, 0.1612, 0.3359], ["O", 0.9446, 0.5415, 0.3553], ["O", 0.9867, 0.5917, 0.0551], ["O", 0.4238, 0.5722, 0.5708], ["Nd", 0.9467, 0.2322, 0.7548], ["Zn", 0.678, 0.2326, 0.4342], ["Zn", 0.5705, 0.3391, 0.2344], ["Zn", 0.9458, 0.0223, 0.1016], ["O", 0.7428, 0.6027, 0.4866], ["O", 0.8206, 0.4856, 0.6994], ["O", 0.2966, 0.1222, 0.0154], ["Zn", 0.3607, 0.7912, 0.9247], ["O", 0.451, 0.4044, 0.3339], ["Nd", 0.2893, 0.2277, 0.802], ["Zn", 0.9099, 0.2705, 0.0284], ["O", 0.3376, 0.3492, 0.6608], ["O", 0.7639, 0.2704, 0.1008], ["O", 0.1185, 0.1323, 0.7851], ["O", 0.2109, 0.6066, 0.2634], ["Zn", 0.8867, 0.9266, 0.7092], ["Nd", 0.82, 0.5566, 0.1578], ["O", 0.8303, 0.0285, 0.2143], ["Zn", 0.4479, 0.4611, 0.6901], ["Nd", 0.1316, 0.7324, 0.1224], ["Nd", 0.0784, 0.2186, 0.3134], ["O", 0.7834, 0.9268, 0.8399], ["O", 0.0475, 0.8873, 0.7711], ["Nd", 0.6202, 0.3171, 0.9596], ["Zn", 0.11, 0.5134, 0.3468], ["O", 0.1463, 0.5862, 0.771], ["Nd", 0.1185, 0.0103, 0.6169], ["O", 0.3928, 0.6518, 0.8353], ["O", 0.4347, 0.9733, 0.3921], ["Zn", 0.625, 0.876, 0.8151], ["Zn", 0.3436, 0.0853, 0.4654], ["O", 0.2616, 0.8582, 0.0428], ["O", 0.2444, 0.3504, 0.1812], ["O", 0.2362, 0.5915, 0.0349], ["Zn", 0.8694, 0.8115, 0.9431], ["Nd", 0.8536, 0.432, 0.4974], ["O", 0.7055, 0.4321, 0.2948], ["O", 0.8028, 0.6837, 0.8706], ["Nd", 0.9538, 0.5518, 0.8379], ["O", 0.6653, 0.9001, 0.3392], ["O", 0.1669, 0.3691, 0.4147], ["O", 0.8005, 0.8599, 0.5708], ["Nd", 0.9715, 0.7129, 0.4693], ["Nd", 0.5535, 0.7886, 0.1804], ["Zn", 0.3336, 0.2778, 0.062], ["Nd", 0.2858, 0.7326, 0.4301], ["Nd", 0.6009, 0.6275, 0.915], ["Nd", 0.2956, 0.0053, 0.2036], ["O", 0.095, 0.0583, 0.178], ["O", 0.4842, 0.9781, 0.1526], ["O", 0.9346, 0.8584, 0.3429], ["Zn", 0.2738, 0.5465, 0.8799], ["Nd", 0.112, 0.4322, 0.0577], ["O", 0.3148, 0.0921, 0.621], ["O", 0.4811, 0.3512, 0.0901], ["Zn", 0.6982, 0.3903, 0.7149], ["O", 0.4638, 0.6727, 0.3222], ["O", 0.3118, 0.9388, 0.8328], ["O", 0.571, 0.4515, 0.7993], ["O", 0.9224, 0.0701, 0.6334], ["Nd", 0.5677, 0.1787, 0.6721], ["Zn", 0.8217, 0.3123, 0.2527], ["O", 0.1479, 0.6082, 0.4904], ["O", 0.7152, 0.49, 0.0055], ["O", 0.9758, 0.3368, 0.1784], ["Zn", 0.0693, 0.9465, 0.3138], ["O", 0.5906, 0.7447, 0.7149], ["O", 0.6474, 0.3506, 0.5505], ["Zn", 0.8005, 0.8634, 0.2389], ["Zn", 0.7741, 0.0824, 0.8988], ["Zn", 0.3113, 0.3258, 0.3406], ["O", 0.1317, 0.8248, 0.5511], ["O", 0.4788, 0.1978, 0.8447], ["O", 0.851, 0.2425, 0.4032], ["O", 0.0096, 0.3614, 0.6252]]}, "run_times": ["r²SCAN and HSE06 on the channel's crystal in our DFT code (8 atoms): 26 s on 16 vCPUs (Intel Xeon).", "melt, quench and vibrations of the glass with PET-MAD, 6 runs (108 atoms): 2,023 to 2,777 s each on 4 vCPUs (AMD EPYC).", "r²SCAN relaxation of the glass in our DFT code, 6 runs (108 atoms): 214 to 611 s each on 16 vCPUs (AMD EPYC, Intel Xeon).", "levels of the glass in our DFT code, once with HSE06 and twice with dielectric-dependent PBE0, 6 runs (108 atoms): 543 to 643 s each on 16 vCPUs (Intel Xeon).", "melt and quench of the insulator on the channel with PET-MAD, 10 runs (221 atoms): 904 to 1,437 s each on 16 vCPUs (AMD EPYC).", "r²SCAN relaxation of the stack in our DFT code, 10 runs (221 atoms): 202 to 456 s each on 16 vCPUs (AMD EPYC, Intel Xeon)."]}